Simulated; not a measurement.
{"formula": "ThPuO4", "space_group": "R-3m", "property": "effective masses", "method": {"name": "r²SCAN without spin–orbit coupling or phonons, as the bare bands' conductivity masses, averaged over each edge's carriers at 300 K", "program": "The DFT code and BoltzTraP2 26.3.1"}, "notes": ["A carrier's mass is the harmonic mean over directions.", "The distance to the next band is the least at one k-point, among the states within 0.1 eV of the edge.", "The masses are averaged over magnetic domains.", "A density-of-states mass is that of one band with both spins which would hold as many carriers.", "The moments are held in their order, which a real crystal may have lost at 300 K. Another order, even of nearly the same energy, can halve or double a heavy mass.", "Values are capped at 50 mₑ. A heavier mass is only rough, and the interpolation's noise can make it far too light.", "In reality an actinide's 5f bands are much changed by spin–orbit coupling and by correlation, which are left out, so the figures for any edge that is made of them are only a rough guide.", "Coordinates of k are in the reciprocal axes of the conventional cell.", "The remaining notes are on the crystal's structure and ground state.", "A partly filled 5f shell has several states in r²SCAN, and a calculation can end in one that is up to 0.1 eV per atom above the lowest, with another gap and another ranking of the magnetic orders.", "r²SCAN puts the filled 5f levels of plutonium too high and the empty ones too low, so the real gap may be much wider than r²SCAN's, as it was by 1.5 to 2 eV in our tests of three dioxides.", "With spin–orbit coupling a gap in r²SCAN is usually too narrow, so it needn't be nearer the real one than the gap without.", "r²SCAN can choose the wrong magnetic order, or give one to a crystal that really has none."], "caution": "Some of these results are doubtful; see the notes after them.", "values": {"electron_mass_mₑ": 7.6, "electron_masses_by_direction_mₑ": {"in the ab plane": 5.3, "along c": "over 50"}, "electron_density_of_states_mass_mₑ": 12, "effective_density_of_conduction_states_at_300_K_per_cm3": 1.1e+21, "conduction_bottom_at": "near k = (0.3, 0.3, 1.39)", "distance_to_the_next_conduction_band_of_its_spin_eV": 0.0, "distance_to_the_conduction_bottom_of_the_other_spin_eV": 0.94, "hole_mass_mₑ": 7.8, "hole_masses_by_direction_mₑ": {"in the ab plane": 9.9, "along c": 5.4}, "hole_density_of_states_mass_mₑ": 9.4, "effective_density_of_valence_states_at_300_K_per_cm3": 7.3e+20, "valence_top_at": "near k = (0.17, 0, 1.49)", "distance_to_the_next_valence_band_of_its_spin_eV": 0.05, "distance_to_the_valence_top_of_the_other_spin_eV": 1.23}, "structure": {"cell": {"a": 3.871, "c": 19.294}, "sites": [["Th", "3a", 0, 0, 0], ["Pu", "3b", 0, 0, 0.5], ["O", "6c", 0, 0, 0.1275], ["O", "6c", 0, 0, 0.3772]], "relaxed_in": "r²SCAN", "starting_structure": "a calculated one from the Alexandria database"}, "ground_state": {"method": "r²SCAN", "program": "dft", "energy_above_hull_meV_per_atom": 16, "magnetic_order": "ferromagnetic", "kind_of_order_is_decided_in_this_method": false}, "notes_on_the_results": {"notes": ["Electrons, whose edge lies at a point near k = (0.3, 0.3, 1.39): 5.32 mₑ in the ab plane and 53 along c, with a harmonic mean of 7.61. Their density-of-states mass, that of one band with both spins which would hold as many carriers as all their valleys do, is 12.5 mₑ. At the edge's own wavevector, the next band of its spin lies 0.05 eV higher. Among the states within 0.1 eV of the edge, that vertical distance falls to zero. The other spin's edge lies about 0.94 eV higher.", "HSE06 puts the valence top at Γ, so the holes' masses may differ from these.", "The gap of these bands, 1.32 eV, is well under HSE06's, 2.97, so their edges may be other states than the real ones, or have other shapes.", "The remaining notes are on the crystal's structure and ground state.", "The ground state's moments on plutonium are the spins alone, without the orbital moments that spin–orbit coupling brings. The real moments on plutonium, and their order, may be quite different, or they may vanish.", "Its orbitals stay ordered only under a strain of 1.5%, more than they cause, so that was kept, and its energy is a little above its minimum.", "A distortion to a lower symmetry strains the crystal by up to 1.1%, which is averaged out in the structure that is given."], "on_the_method": {"known_error": "We have no test on magnets or on bands as narrow as its electrons' and holes', whose masses depend strongly on the functional, and whose real carriers often hop as small polarons."}}, "run_times": {"this_property": ["r²SCAN single point with band energies, 4 runs (6 atoms, 500 k-points, spin-polarised): from 35 s (bands at 320 k-points) to 91 s (bands at 283 k-points) on 16 vCPUs, summing to 4.1 min.", "r²SCAN single point with band energies (6 atoms, 500 k-points, bands at 2 k-points, spin-polarised): 5.7 min on 4 vCPUs (Intel Xeon).", "BoltzTraP2, band interpolation and Boltzmann transport (6 atoms, 5 bands, 425 irreducible k-points): 7 s on 4 vCPUs (AMD EPYC).", "Together these used 89 vCPU-minutes."]}}